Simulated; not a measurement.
{"formula": "CdGa2I2Br2", "space_group": "C2/m", "property": "band gap", "method": {"name": "HSE06, without phonons or spin–orbit coupling, but for the values that name the coupling", "program": "dft", "known_error": "In our tests on 31 oxides and halides of Zn, Cd, Ga, In, Ge, Sn or Sb, HSE06's gap was nearly always narrower than the measured one, by 0.55 eV on average."}, "notes": ["HSE06's band edges were sought on its k-mesh, at points where the ground state's bands lie at or near their edges, and where its own levels pointed to a narrower gap. So a place that symmetry doesn't fix is usually taken from those bands, and is only rough.", "The change that spin–orbit coupling makes to the gap is from HSE06 made self-consistent with it.", "Coordinates of k are in the reciprocal axes of the conventional cell."], "structure": {"cell": {"a": 14.702, "b": 4.237, "c": 8.441, "beta": 120.39}, "sites": [["Cd", "2a", 0, 0, 0], ["Ga", "4i", 0.1308, 0, 0.5391], ["I", "4i", 0.4513, 0, 0.1933], ["Br", "4i", 0.2101, 0, 0.2892]], "relaxed_in": "r²SCAN+rVV10", "starting_structure": "a calculated one from the Alexandria database"}, "values": {"band_gap_eV": 2.55, "gap_type": "indirect", "valence_top_at": "near k = (0.47, 0.12, −0.54)", "conduction_bottom_at": "near k = (0, 0.31, 0)", "least_direct_gap_eV": 2.84, "least_direct_gap_at": "zone-boundary point k = (1, 0, 0)", "band_gap_with_spin_orbit_eV": 2.49, "least_direct_gap_with_spin_orbit_eV": 2.78}, "ground_state": {"method": "r²SCAN+rVV10", "program": "dft", "energy_above_hull_meV_per_atom": 91, "band_gap_eV": 2.12, "band_gap_with_spin_orbit_eV": 2.07, "magnetic_order": "none"}, "run_times": {"this_property": ["HSE06 single point with band energies, 2 runs (7 atoms): 15 s (24 k-points, bands at 3 k-points) and 21 s (54 k-points, bands at 10 k-points) on 16 vCPUs (Intel Xeon).", "HSE06+SOC single point with band energies (7 atoms, 24 k-points, bands at 3 k-points): 2.2 min on 16 vCPUs (Intel Xeon).", "Together these used 45 vCPU-minutes."]}}